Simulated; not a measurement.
{"formula": "Sr2Bi2O5", "space_group": "P2_1/m", "property": "relaxed structure and formation energy", "method": {"name": "r²SCAN", "program": "dft", "known_error": "On oxides and halides in our tests, it missed measured formation enthalpies by 0.07 eV per atom and volumes by 1% on average. Its competing phases and elements may have used any of our builds. Put on one zero, their energies agreed within 0.13 meV per atom in nine of ten, but about one magnetic run in fifty ended in another state."}, "notes": ["A learned potential took the relaxation's first steps, and DFT finished it. No distortion of lower symmetry was looked for, except any that an order of spins or orbitals brings, so the crystal may be unstable against one.", "The values with spin–orbit coupling rest on a further run, with no atom moved. All the others leave it out. In our tests on four compounds of Pb, formation energies lay 0.12 eV per atom below measured enthalpies on average without the coupling, and 0.03 below with it.", "The hull is built from a list of measured and predicted phases of these elements, in the same method. Most of those were relaxed by a learned potential and then loosely by DFT, which in a few left the potential's cell as it was.", "Without spin–orbit coupling, which lowers free atoms of Tl, Pb, Bi and Po, the cohesive energy is too high.", "A label such as Sr1 counts that element's sites, in the structure's order.", "The formation energy is relative to fcc Sr (ferromagnetic in r²SCAN, unlike the real metal; the moments lower that metal by about 8 meV per Sr atom), rhombohedral Bi and O₂ molecules.", "The relaxed crystal is itself among the listed phases, one from the Materials Project."], "caution": "Some of these results are doubtful; see the notes after them.", "values": {"formation_energy_eV_per_atom": -2.13, "energy_above_hull_meV_per_atom": 0, "cohesive_energy_eV_per_atom": 4.61, "band_gap_eV": 2.68, "gap_is_direct": false, "least_direct_gap_eV": 2.73, "density_g_per_cm3": 6.55, "volume_Å3_per_atom": 18.96, "magnetic_order": "none", "formation_energy_with_spin_orbit_eV_per_atom": -2.054, "band_gap_with_spin_orbit_eV": 2.62, "least_direct_gap_with_spin_orbit_eV": 2.67, "dimensions_of_bonding": 3, "is_polar": false, "nearest_neighbours_Å": {"Bi–O": 2.04, "Sr–O": 2.51}, "neighbours": {"Sr1": "6 O (2 at 2.51, 2 at 2.52 and 2 at 2.57 Å) [distorted SrO₆ trigonal prism]", "Sr2": "7 O (4 at 2.57, 2 at 2.65 and 1 at 2.76 Å)", "Bi1 and Bi2": "3 O at 2.04 to 2.13 Å [BiO₃ trigonal pyramid]", "O1": "2 Bi at 2.12 and 2.13 Å (137° apart) and 1 Sr at 2.76 Å", "O2 and O3": "1 Bi at 2.04 to 2.05 Å and 3 Sr at 2.51 to 2.65 Å"}, "shortest_distances_of_other_pairs_Å": {"Sr–Bi": 3.52, "Bi–Bi": 3.52, "Sr–Sr": 3.82}, "lowest_mixture_of_other_formulas": [{"formula": "SrBi2O4", "space_group": "C2/m", "share_of_atoms": 0.778, "formation_energy_eV_per_atom": -1.855, "structure_is_from": "the Materials Project"}, {"formula": "SrO", "space_group": "Fm-3m", "share_of_atoms": 0.222, "formation_energy_eV_per_atom": -2.976, "structure_is_from": "the Materials Project"}], "energy_above_that_mixture_meV_per_atom": -26}, "measured": ["Measured on Sr2Bi2O5 (phase not stated): density 6.628 g/cm³ (from XRD lattice parameters)."], "structure": {"cell": {"a": 7.433, "b": 6.186, "c": 7.666, "beta": 104.49}, "sites": [["Sr", "2e", 0.1058, 0.25, 0.1495], ["Sr", "2e", 0.1325, 0.25, 0.6579], ["Bi", "2e", 0.617, 0.25, 0.0364], ["Bi", "2e", 0.6333, 0.25, 0.5256], ["O", "2e", 0.5162, 0.25, 0.7518], ["O", "4f", 0.1719, 0.5106, 0.4091], ["O", "4f", 0.1865, 0.5106, 0.9276]], "relaxed_in": "r²SCAN", "before_relaxation": {"source": "a calculated one from the Materials Project", "space_group": "P2_1/m", "cell": {"a": 7.406, "b": 6.208, "c": 7.677, "beta": 104.59}, "sites": [["Sr", "2e", 0.1049, 0.25, 0.1493], ["Sr", "2e", 0.1313, 0.25, 0.6576], ["Bi", "2e", 0.613, 0.25, 0.0363], ["Bi", "2e", 0.6292, 0.25, 0.524], ["O", "2e", 0.5103, 0.25, 0.7505], ["O", "4f", 0.1738, 0.5094, 0.4095], ["O", "4f", 0.1882, 0.5095, 0.9283]]}}, "notes_on_the_results": {"notes": ["Through its 6 O, Sr1 shares edges with 6 Sr and 1 Bi, and corners with 4 Bi. Through its 7 O, Sr2 shares edges with 6 Sr and 1 Bi, and corners with 6 Bi. Through its 3 O, each Bi shares an edge with 1 Sr, and corners with 5 Sr and 1 Bi (Bi–O–Bi 137°).", "Another structure of this formula, one from the Materials Project in space group Pnma, is level with the crystal, and has nearly the same volume.", "No moments survive from a start with parallel spins.", "The band gap is indirect, from Γ to a point near k = (0, 0.27, 0). At their nearest, the two edges' k-points lie 0.27 Å⁻¹ apart. The least direct gap lies at a point near k = (0, 0.21, 0). Here k is in the reciprocal axes of the conventional cell.", "Without spin–orbit coupling, a wide gap in r²SCAN of an oxide of Bi is typically within about 10% of the measured edge of absorption."]}, "run_times": {"relaxation_and_ground_state": ["r²SCAN single point, 3 runs (18 atoms): from 10 s (24 k-points) to 21 s (120 k-points) on 4 vCPUs, summing to 43 s.", "r²SCAN relaxation (18 atoms, 24 k-points, 5 steps): 29 s on 4 vCPUs (Intel Xeon Platinum 8488C).", "r²SCAN single point with band energies (18 atoms, 24 k-points, bands at 92 k-points): 14 s on 16 vCPUs (AMD EPYC).", "r²SCAN single point with band energies (18 atoms, 24 k-points, bands at 20 k-points): 17 s on 4 vCPUs (AMD EPYC).", "r²SCAN+SOC single point with band energies (18 atoms, 24 k-points, bands at 14 k-points): 16 s on 16 vCPUs (AMD EPYC).", "Together these used 14 vCPU-minutes."]}}